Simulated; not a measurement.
{"material": "amorphous Ta₂O₅", "defect": "I in place of O", "method": "These results are calculated by density functional theory, in the hybrid HSE06 unless a key names another functional. The film is modelled by 6 periodic cells, with no surface, which were chosen from 8 for a low energy and a wide gap. First the learned potential PET-MAD-S 1.6 quenched them from the melt at about 70 K/ps, with springs to keep hot anions from pairing. r²SCAN then aged each by keeping whichever of over 100 local disturbances lowered it, and r²SCAN+rVV10 relaxed it to zero stress. Plain r²SCAN then relaxed its atoms once more. Each site is a random O atom of a cell. The film only relaxes about the defect, and isn't melted or annealed with it, so an impurity that was there during growth may be bonded otherwise. Our plane-wave PAW DFT code relaxed each charge at fixed volume and spin, first in r²SCAN (500 eV) from distorted starts and from the neighbouring charges' structures, and then in HSE06 (450 eV) from the best of those, at Γ. Spin–orbit coupling and zero-point motion are left out. Charged cells have Kumagai and Oba's correction, and vertical levels that of Gake et al., both in our own code, with the film's dielectric constants from perturbation theory in r²SCAN, at Γ in one to three of its cells.", "known_error": "In our tests, mostly on vacancies, H and main-group guests in oxides and nitrides, a site's thermodynamic level in HSE06 moved by 0.05 eV in VASP at the same structures (root mean square), by 0.2 in a cell four times as large, and by 0.2 with 60% more starts, which moved a mean of six sites by 0.1. Most hardly moved, and a few by 1 eV or more. Those starts moved HSE06's vertical levels by 0.4 eV, and formation energies in both HSE06 and r²SCAN by 0.2, apart from two sites in Si₃N₄. Where we compared them, HSE06's gaps of such cells lay from about 1.5 eV under measured ones (SiO₂ and AlN) to about 1 over (Nb₂O₅), so whether a level near an edge is in a real film's gap isn't settled.", "check_against_measurements": "In HSE06, eleven vertical levels in amorphous oxides were 0.9 eV from measured absorption, photoemission and detrapping energies (root mean square), which misses our bar of 0.6, though an absorption also has the attraction that these leave out. The error in a change was 1.2 eV, against 2.1 for predicting none. HSE06's thermodynamic levels in two silicate glasses failed against redox potentials in melts: under 80% of pairs were in order, and changes were worse than predicting none. A melt compensates each charge and these cells don't, and the errors follow the defect's charge, by about 1 eV for each unit.", "definitions": "A level is the Fermi level at which two relaxed charges are equal in energy, whatever barrier lies between them. A vertical level keeps the atoms of its first charge, and has no attraction between electron and hole. Each method's edges are its own highest filled and lowest empty levels of the same cell with nothing added. They can be tail states, and they and the film's own traps can lie on the miscoordinated atoms that a fast quench leaves. U is the level at which a charge gains an electron less that at which it loses one. It is given only at sites where every carrier is on or beside the defect, so its mean needn't be the difference of the mean levels. A carrier counts as spread if under about half of it lies in a sphere of 15 atoms' volume. So small a cell can't hold a shallow, hydrogen-like state. A state with no unpaired electron is spin-restricted. Each method has its own state of each charge, which is the lowest that it found, except that one with a spread carrier has to be 0.7 eV lower to count, and one with a carrier trapped elsewhere 0.5 eV. Charges that weren't tried can be lower, as the film itself can trap further carriers. A bond is any contact within 0.45 Å of the covalent radii's sum that no third atom bridges at over 80°. Formation energies have the Fermi level at the method's own valence edge, and exchange atoms with solid I₂ and O₂ molecules. They leave out what the glass itself gained, where undoing the defect shows a gain. An atom's spin or share is that in its Voronoi cell.", "charges_tried": ["+1", "0", "−1"], "site": "6 of 6", "place_angstrom": [5.2, 10.63, 8.81], "bonds_of_the_O_that_was_there_in_r2scan": "Ta at 1.88, Ta at 1.92 Å", "the_host_cells_atoms_by_number_of_bonds_in_r2scan": {"O": {"2": 54, "3": 21}, "Ta": {"4": 1, "5": 9, "6": 18, "7": 2}}, "structure_before_relaxing_made_from_the_r2scan_host": {"lattice_angstrom": [[11.771, -0.259, -0.158], [-0.258, 11.714, 0.072], [-0.147, 0.063, 10.835]], "positions_angstrom": {"O1": [6.88, 5.65, 2.78], "O2": [3.8, 0.93, 8.19], "O3": [10.75, 1.14, 3.87], "O4": [6.19, 8.53, 7.12], "O5": [8.62, 11.17, 3.33], "O6": [0.07, 5.25, 7.31], "O7": [11.25, 5.93, 4.68], "O8": [5.7, 2.17, 9.89], "O9": [7.59, 6.25, 7.73], "O10": [4.79, 5.9, 7.98], "O11": [0.36, 3.97, 9.86], "O12": [8.88, 4.71, 0.42], "O13": [8.34, 9.63, 6.53], "O14": [4.68, 4.22, 3.54], "O15": [10.03, 8.7, 3.91], "O16": [6.92, 3.32, 1.42], "O17": [3.72, 3.0, 0.75], "O18": [0.02, 7.33, 10.18], "O19": [7.99, 8.76, 2.0], "O20": [2.47, 4.02, 6.28], "O21": [2.38, 10.32, 9.46], "O22": [5.54, 10.63, 3.24], "O23": [1.29, 1.76, 7.26], "O24": [2.24, 11.01, 6.67], "O25": [1.93, 5.25, 3.95], "O26": [4.18, 1.75, 5.39], "O27": [0.22, 9.36, 5.98], "O28": [8.71, 3.28, 3.51], "O29": [5.91, 9.42, 0.52], "O30": [2.63, 3.12, 8.89], "O31": [11.24, 0.87, 9.79], "O32": [4.19, 6.58, 5.5], "O33": [7.0, 7.18, 4.82], "O34": [10.67, 11.43, 1.7], "O35": [6.95, 1.12, 4.34], "O36": [3.32, 9.97, 1.47], "O37": [2.08, 2.46, 3.25], "O38": [4.24, 0.28, 0.14], "O39": [1.94, 1.11, 10.06], "O40": [7.75, 3.27, 7.35], "O41": [1.88, 0.48, 1.67], "O42": [-0.07, 3.37, 5.35], "O43": [5.27, 11.01, 6.23], "O44": [9.28, 1.61, 5.73], "O45": [8.77, 1.92, 9.84], "O46": [9.37, 9.86, 0.3], "O47": [9.12, 7.62, 10.1], "O48": [10.74, 8.2, 1.55], "O49": [4.25, 6.86, 3.08], "O50": [7.81, 0.35, 7.66], "O51": [9.7, 5.87, 2.59], "O52": [6.9, 6.97, 10.6], "O53": [10.74, 9.3, 8.57], "O54": [1.86, 6.74, 6.01], "O55": [1.03, 7.52, 3.08], "O56": [8.87, 1.57, 1.63], "O57": [0.51, 10.06, 0.28], "O58": [6.21, 4.84, 5.71], "O59": [0.43, 10.75, 3.52], "O60": [9.99, 5.4, 8.98], "O61": [2.64, 8.86, 4.65], "O62": [4.86, 3.24, 7.58], "O63": [4.79, 1.31, 2.74], "O64": [1.16, 0.84, 4.98], "O65": [9.68, 7.58, 6.49], "O66": [11.65, 2.16, 1.5], "O67": [6.76, 0.35, 0.83], "O68": [10.55, 11.29, 6.5], "O69": [6.91, 4.48, 9.39], "O70": [3.49, 8.67, 7.61], "O71": [2.02, 6.32, 8.67], "O72": [3.15, 11.3, 4.21], "O73": [10.78, 2.15, 7.67], "O74": [7.52, 9.66, 9.23], "Ta75": [7.51, 8.73, 10.9], "Ta76": [8.28, 4.61, 2.24], "Ta77": [7.33, 2.0, 0.21], "Ta78": [5.55, 5.86, 4.2], "Ta79": [9.51, 9.79, 2.37], "Ta80": [8.82, 1.89, 7.7], "Ta81": [6.67, 10.31, 7.66], "Ta82": [0.74, 2.27, 9.05], "Ta83": [7.74, 7.66, 6.42], "Ta84": [3.79, 2.84, 2.63], "Ta85": [1.61, 10.39, 4.97], "Ta86": [8.26, 5.8, 9.72], "Ta87": [5.14, 0.19, 4.53], "Ta88": [2.67, 7.04, 4.08], "Ta89": [10.46, 1.18, 0.57], "Ta90": [0.7, 1.01, 3.05], "Ta91": [11.39, 1.3, 5.82], "Ta92": [3.27, 2.45, 6.86], "Ta93": [0.82, 4.99, 5.5], "Ta94": [3.26, 6.86, 7.36], "Ta95": [0.15, 5.69, 9.08], "Ta96": [8.71, 1.35, 3.82], "Ta97": [3.45, 10.6, 8.03], "Ta98": [10.39, 9.36, 6.75], "Ta99": [3.81, 2.0, 9.96], "Ta100": [5.1, 10.8, 1.44], "Ta101": [10.8, 8.6, 10.43], "Ta102": [10.94, 7.14, 3.25], "Ta103": [6.14, 4.61, 7.6], "Ta104": [2.13, 10.98, 0.42], "I105": [5.2, 10.63, 8.81]}}, "gap_in_hse06_ev": 4.88, "gap_in_r2scan_ev": 3.79, "levels": [{"charges": "+1/0", "above_valence_edge_in_hse06_ev": 4.42, "below_conduction_edge_in_hse06_ev": 0.46, "above_valence_edge_in_r2scan_ev": 3.7, "notes_on_hse06": ["Here the spin changes on the atoms beside the I, and hardly on the I itself."]}, {"charges": "0/−1", "above_valence_edge_in_hse06_ev": 4.39, "below_conduction_edge_in_hse06_ev": 0.48, "above_valence_edge_in_r2scan_ev": 3.65, "notes_on_hse06": ["Here the spin changes on the atoms beside the I, and hardly on the I itself."]}, {"charges": "+1/−1", "above_valence_edge_in_hse06_ev": 4.41, "below_conduction_edge_in_hse06_ev": 0.47, "above_valence_edge_in_r2scan_ev": 3.68}], "vertical_levels": [{"from_charge": "0", "to_charge": "+1", "above_valence_edge_in_hse06_ev": 3.19, "below_conduction_edge_in_hse06_ev": 1.69}, {"from_charge": "−1", "to_charge": "0", "above_valence_edge_in_hse06_ev": 3.51, "below_conduction_edge_in_hse06_ev": 1.37}], "u_by_charge_in_hse06_ev": {"0": -0.03}, "states_in_hse06": [{"charge": "+1", "unpaired_electrons": 0, "lowest_of_the_charges_tried_at_fermi_levels": "below 4.41 eV", "formation_energy_in_r2scan_ev": 3.14, "correction_included_in_hse06_ev": 0.26, "bonds_of_the_added_I": "Ta at 2.81, Ta at 3.02, Ta at 3.06 Å", "other_minima": [{"uncorrected_energy_over_this_in_hse06_ev": 0.1, "unpaired_electrons": 0}], "unpaired_electrons_tried_in_either_method": [0], "starts": {"HSE06": 2, "r²SCAN": 9}, "largest_force_ev_per_angstrom": 0.022, "relaxed_positions_of_atoms_that_moved_over_0.15_angstrom": {"O1": [7.06, 5.7, 3.06], "O2": [3.59, 0.79, 7.45], "O4": [6.32, 8.43, 7.3], "O6": [-0.11, 5.49, 7.29], "O7": [11.23, 5.88, 4.52], "O8": [5.29, 2.92, 10.47], "O9": [7.65, 6.19, 8.08], "O11": [0.47, 3.96, 9.7], "O12": [8.62, 4.34, 0.5], "O13": [8.25, 9.59, 6.27], "O14": [4.74, 4.35, 3.86], "O15": [9.99, 8.48, 3.76], "O16": [6.76, 3.44, 1.79], "O17": [3.41, 3.24, 1.39], "O18": [0.02, 7.42, 10.04], "O19": [8.15, 8.78, 2.02], "O20": [2.38, 4.14, 6.42], "O21": [3.02, 10.58, 9.34], "O22": [5.33, 10.7, 3.41], "O24": [1.51, 10.49, 7.04], "O26": [4.06, 2.0, 5.18], "O27": [-0.04, 8.97, 5.8], "O28": [8.66, 3.25, 3.76], "O29": [6.19, 9.87, 0.71], "O30": [2.82, 3.06, 8.92], "O33": [6.68, 7.64, 4.67], "O34": [10.62, 11.54, 1.59], "O35": [6.94, 0.96, 4.59], "O36": [3.54, 10.11, 1.28], "O37": [1.92, 2.44, 3.4], "O38": [4.21, 0.62, 0.35], "O41": [1.85, 0.2, 1.75], "O43": [5.34, 10.85, 6.52], "O45": [8.86, 2.08, 9.87], "O48": [10.95, 8.34, 1.45], "O50": [8.66, -0.07, 7.66], "O51": [9.78, 5.77, 2.27], "O52": [6.97, 6.97, 10.84], "O53": [10.52, 9.24, 8.43], "O55": [1.06, 7.25, 2.85], "O56": [8.89, 1.85, 1.63], "O57": [0.72, 10.06, -0.14], "O58": [6.66, 5.52, 5.93], "O59": [-0.05, 10.68, 3.58], "O60": [10.03, 5.32, 9.31], "O61": [2.23, 8.95, 4.39], "O62": [5.02, 3.29, 7.33], "O63": [4.6, 1.19, 2.95], "O64": [1.17, 0.68, 4.9], "O65": [9.4, 7.46, 6.4], "O67": [6.67, 0.88, 1.04], "O68": [10.71, 11.09, 6.2], "O69": [7.01, 4.28, 9.46], "O72": [3.19, 11.04, 5.27], "O74": [7.31, 9.63, 9.26], "Ta76": [8.28, 4.51, 2.44], "Ta77": [7.3, 2.55, 0.25], "Ta78": [5.51, 6.15, 4.16], "Ta79": [9.69, 9.83, 2.37], "Ta80": [8.83, 1.77, 7.86], "Ta81": [6.96, 10.27, 7.55], "Ta83": [7.51, 7.38, 6.34], "Ta84": [3.71, 2.85, 3.3], "Ta85": [1.14, 10.31, 5.1], "Ta86": [8.3, 5.81, 9.89], "Ta87": [5.07, 0.2, 4.69], "Ta89": [10.41, 1.35, 0.55], "Ta92": [3.32, 2.61, 6.96], "Ta97": [3.28, 10.6, 7.47], "Ta98": [10.21, 9.25, 6.62], "Ta99": [3.56, 2.44, 10.62], "Ta100": [5.2, 11.17, 1.56], "Ta102": [10.95, 7.02, 3.03], "Ta103": [6.35, 4.6, 7.65], "Ta104": [2.32, 11.0, 0.2], "I105": [5.9, 12.48, 8.92]}}, {"charge": "0", "unpaired_electrons": 1, "carriers": "on or beside the defect", "formation_energy_in_r2scan_ev": 6.85, "bonds_of_the_added_I": "Ta at 2.69, Ta at 2.85 Å", "atoms_with_most_spin": [{"atom": "Ta81", "spin": 0.39, "from_the_added_atom_angstrom": 2.7, "bonds": "O at 1.87, O at 1.96, O at 2.00, O at 2.05, O at 2.18, I at 2.69 Å"}, {"atom": "Ta97", "spin": 0.26, "from_the_added_atom_angstrom": 2.8, "bonds": "O at 1.83, O at 1.88, O at 1.95, O at 2.04, O at 2.27, I at 2.85 Å"}], "unpaired_electrons_tried_in_either_method": [1], "starts": {"HSE06": 1, "r²SCAN": 14}, "largest_force_ev_per_angstrom": 0.04, "relaxed_positions_of_atoms_that_moved_over_0.15_angstrom": {"O1": [7.13, 5.75, 3.07], "O2": [3.56, 0.77, 7.31], "O4": [6.22, 8.33, 7.25], "O6": [-0.09, 5.5, 7.27], "O7": [11.29, 5.87, 4.5], "O8": [5.27, 2.84, 10.39], "O9": [7.66, 6.17, 8.1], "O11": [0.47, 3.97, 9.72], "O12": [8.68, 4.3, 0.48], "O13": [8.2, 9.51, 6.35], "O14": [4.84, 4.42, 3.88], "O15": [10.06, 8.44, 3.78], "O16": [6.75, 3.54, 1.76], "O17": [3.38, 3.42, 1.37], "O18": [0.04, 7.41, 10.04], "O19": [8.23, 8.74, 2.04], "O20": [2.4, 4.19, 6.5], "O21": [2.83, 10.6, 9.41], "O22": [5.42, 10.89, 3.26], "O24": [1.94, 10.4, 6.77], "O25": [2.08, 5.14, 4.07], "O26": [4.0, 2.13, 5.17], "O27": [-0.03, 9.17, 5.85], "O28": [8.71, 3.33, 3.76], "O29": [6.26, 9.79, 0.7], "O30": [2.8, 3.03, 8.95], "O33": [6.8, 7.64, 4.68], "O34": [10.59, 11.57, 1.59], "O36": [3.59, 10.1, 1.24], "O37": [1.89, 2.42, 3.37], "O38": [4.11, 0.69, 0.49], "O39": [1.87, 1.23, 10.23], "O41": [1.8, 0.17, 1.83], "O47": [9.2, 7.56, 10.22], "O48": [11.0, 8.32, 1.47], "O50": [8.27, 0.1, 7.61], "O51": [9.83, 5.77, 2.23], "O52": [7.01, 6.93, 10.88], "O53": [10.56, 9.26, 8.47], "O55": [1.12, 7.17, 2.82], "O56": [8.86, 1.87, 1.68], "O57": [0.69, 10.08, -0.06], "O58": [6.64, 5.53, 5.96], "O59": [-0.08, 10.7, 3.57], "O60": [10.04, 5.29, 9.28], "O61": [2.29, 8.89, 4.33], "O62": [5.02, 3.24, 7.41], "O63": [4.67, 1.52, 2.91], "O64": [1.08, 0.68, 4.96], "O65": [9.47, 7.46, 6.48], "O67": [6.69, 0.93, 0.95], "O69": [6.97, 4.3, 9.51], "O70": [3.59, 8.55, 7.67], "O72": [3.08, 11.26, 4.55], "O74": [7.42, 9.51, 9.22], "Ta75": [7.62, 8.73, 11.02], "Ta76": [8.32, 4.54, 2.42], "Ta77": [7.25, 2.65, 0.23], "Ta78": [5.59, 6.18, 4.19], "Ta79": [9.74, 9.84, 2.41], "Ta81": [6.79, 10.17, 7.59], "Ta83": [7.56, 7.39, 6.37], "Ta84": [3.67, 3.01, 3.31], "Ta85": [1.29, 10.33, 5.0], "Ta86": [8.33, 5.8, 9.89], "Ta87": [4.99, 0.31, 4.59], "Ta89": [10.35, 1.36, 0.56], "Ta92": [3.31, 2.59, 6.97], "Ta97": [3.55, 10.58, 7.72], "Ta98": [10.2, 9.28, 6.67], "Ta99": [3.5, 2.48, 10.68], "Ta100": [5.26, 11.17, 1.43], "Ta102": [11.01, 7.0, 3.01], "Ta103": [6.29, 4.61, 7.69], "Ta104": [2.26, 11.04, 0.34], "I105": [5.56, 11.97, 9.18]}}, {"charge": "−1", "unpaired_electrons": 0, "carriers": "on or beside the defect", "lowest_of_the_charges_tried_at_fermi_levels": "above 4.41 eV", "formation_energy_in_r2scan_ev": 10.5, "correction_included_in_hse06_ev": -0.17, "bonds_of_the_added_I": "Ta at 2.67, Ta at 2.80 Å", "other_minima": [{"uncorrected_energy_over_this_in_hse06_ev": 0.15, "unpaired_electrons": 0}], "unpaired_electrons_tried_in_either_method": [0, 2], "starts": {"HSE06": 2, "r²SCAN": 20}, "largest_force_ev_per_angstrom": 0.046, "relaxed_positions_of_atoms_that_moved_over_0.15_angstrom": {"O1": [7.13, 5.76, 3.08], "O2": [3.53, 0.76, 7.4], "O4": [6.2, 8.29, 7.28], "O6": [-0.11, 5.5, 7.26], "O7": [11.34, 5.86, 4.48], "O8": [5.21, 2.9, 10.46], "O9": [7.65, 6.17, 8.1], "O10": [4.79, 5.75, 8.03], "O11": [0.43, 3.97, 9.73], "O12": [8.67, 4.29, 0.48], "O13": [8.16, 9.5, 6.36], "O14": [4.84, 4.43, 3.92], "O15": [10.13, 8.42, 3.78], "O16": [6.75, 3.56, 1.76], "O17": [3.27, 3.46, 1.39], "O18": [0.02, 7.41, 10.0], "O19": [8.26, 8.71, 2.07], "O20": [2.38, 4.2, 6.55], "O21": [2.87, 10.59, 9.44], "O22": [5.42, 10.94, 3.22], "O24": [2.28, 10.24, 6.57], "O25": [2.13, 5.06, 4.08], "O26": [3.93, 2.14, 5.19], "O27": [-0.02, 9.34, 5.93], "O28": [8.73, 3.35, 3.76], "O29": [6.26, 9.78, 0.73], "O30": [2.77, 3.05, 8.98], "O33": [6.8, 7.66, 4.69], "O34": [10.55, 11.59, 1.57], "O36": [3.58, 10.11, 1.26], "O37": [1.84, 2.39, 3.4], "O38": [4.08, 0.71, 0.5], "O39": [1.86, 1.22, 10.21], "O41": [1.76, 0.2, 1.77], "O47": [9.18, 7.55, 10.23], "O48": [11.03, 8.3, 1.46], "O50": [8.22, 0.11, 7.62], "O51": [9.84, 5.76, 2.22], "O52": [7.01, 6.9, 10.92], "O53": [10.5, 9.3, 8.5], "O55": [1.14, 7.04, 2.75], "O56": [8.84, 1.87, 1.7], "O57": [0.68, 10.07, -0.08], "O58": [6.62, 5.53, 5.97], "O59": [-0.11, 10.69, 3.51], "O60": [10.02, 5.28, 9.29], "O61": [2.21, 8.85, 4.17], "O62": [5.02, 3.22, 7.42], "O63": [4.63, 1.65, 2.91], "O64": [1.03, 0.61, 4.98], "O65": [9.49, 7.48, 6.5], "O67": [6.66, 0.96, 0.96], "O69": [6.95, 4.29, 9.51], "O70": [3.6, 8.47, 7.81], "O72": [3.04, 11.31, 4.36], "O74": [7.39, 9.49, 9.28], "Ta75": [7.62, 8.7, 11.07], "Ta76": [8.31, 4.55, 2.43], "Ta77": [7.22, 2.67, 0.23], "Ta78": [5.59, 6.19, 4.21], "Ta79": [9.78, 9.84, 2.43], "Ta81": [6.7, 10.16, 7.69], "Ta83": [7.56, 7.43, 6.38], "Ta84": [3.59, 3.09, 3.34], "Ta85": [1.36, 10.33, 4.97], "Ta86": [8.32, 5.79, 9.89], "Ta87": [4.94, 0.37, 4.54], "Ta89": [10.33, 1.39, 0.55], "Ta92": [3.29, 2.55, 7.01], "Ta97": [3.72, 10.54, 7.78], "Ta98": [10.14, 9.31, 6.69], "Ta99": [3.45, 2.51, 10.72], "Ta100": [5.25, 11.17, 1.41], "Ta102": [11.04, 6.96, 2.98], "Ta103": [6.27, 4.61, 7.68], "Ta104": [2.26, 11.03, 0.3], "I105": [5.59, 12.07, 9.2]}}]}